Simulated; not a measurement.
{"formula": "GeO", "space_group": "Pmn2_1", "property": "band gap", "method": {"name": "HSE06, without phonons or spin–orbit coupling, but for the values that name the coupling", "program": "dft", "known_error": "In our tests on 31 oxides and halides of Zn, Cd, Ga, In, Ge, Sn or Sb, HSE06's gap was nearly always narrower than the measured one, by 0.55 eV on average."}, "notes": ["HSE06's band edges were sought on its k-mesh, at points where the ground state's bands lie at or near their edges, and where its own levels pointed to a narrower gap. So a place that symmetry doesn't fix is usually taken from those bands, and is only rough.", "Coordinates of k are in the reciprocal axes of the conventional cell."], "caution": "The crystal's structure or ground state is in some doubt; see the notes after the results.", "structure": {"cell": {"a": 2.962, "b": 4.49, "c": 4.608}, "sites": [["Ge", "2a", 0, 0.2353, 0], ["O", "2a", 0, 0.988, 0.3402]], "relaxed_in": "r²SCAN+rVV10", "starting_structure": "a calculated one from the Alexandria database"}, "values": {"band_gap_eV": 1.62, "gap_type": "indirect", "valence_top_at": "near k = (0.24, 0, 0)", "conduction_bottom_at": "near k = (0.5, 0.15, 0.36)", "least_direct_gap_eV": 2.54, "least_direct_gap_at": "Γ", "band_gap_with_spin_orbit_eV": 1.61}, "ground_state": {"method": "r²SCAN+rVV10", "program": "dft", "energy_above_hull_meV_per_atom": 212, "band_gap_eV": 1.23, "magnetic_order": "none"}, "notes_on_the_results": {"notes": ["The gap with spin–orbit coupling is HSE06's, less the 0.01 eV that the coupling takes from the gap in r²SCAN on this structure.", "The remaining notes are on the crystal's structure and ground state.", "Another structure of this formula, one built by analogy with a form of PbO, in space group Pca2_1, lies 42 meV per atom below the crystal."]}, "run_times": {"this_property": ["HSE06 single point with band energies (4 atoms, 250 k-points, bands at 4 k-points): 26 s on 16 vCPUs (Intel Xeon).", "r²SCAN single point, 2 runs (4 atoms): 5 s (144 k-points) and 8 s (616 k-points) on 4 vCPUs (AMD EPYC).", "r²SCAN single point with band energies, 3 runs (4 atoms, 144 k-points): from 5 s (bands at 31 k-points) to 12 s (bands at 178 k-points) on 4 vCPUs (AMD EPYC), summing to 22 s.", "r²SCAN+SOC single point with band energies (4 atoms, 144 k-points, with a search for the band edges over many further k-points): 15 s on 4 vCPUs (AMD EPYC).", "Together these used 10 vCPU-minutes.", "Of these, the runs added for a study of the band edges with spin–orbit coupling (methods run: r²SCAN, r²SCAN+SOC) used 3.3 vCPU-minutes.", "A calculation may also rest on runs that weren't added for it."]}}